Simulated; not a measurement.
{"formula": "FeRhI6", "space_group": "P-31m", "property": "magnetic ground state among collinear orders", "method": {"name": "r²SCAN+U+rVV10 (U = 2.5 eV on Fe)", "program": "dft", "known_error": "On oxides and halides with a U in our tests, it told rightly whether a magnet has a net moment or is an antiferromagnet in 158 of 184, missed measured ordered moments by 0.3 μB on average, and gave an order to 10 of 11 that really have none. Its competing phases and elements may have used any of our builds. Put on one zero, their energies agreed within 0.13 meV per atom in nine of ten, but about one magnetic run in fifty ended in another state."}, "notes": ["The moments are spins alone, and a site's is that within a sphere whose radius is about 0.4 of its atom's shortest bond.", "The values with spin–orbit coupling rest on a further run, with no atom moved and the spins started along c. All the others leave it out.", "In our tests on five chlorides and bromides, the gap in r²SCAN with a U was up to 1.5 eV too narrow.", "With spin–orbit coupling a gap in r²SCAN+U+rVV10 is usually too narrow, so it needn't be nearer the real one than the gap without."], "caution": "Some of these results are doubtful; see the notes after them.", "structure": {"cell": {"a": 6.969, "c": 6.61}, "sites": [["Fe", "1a", 0, 0, 0], ["Rh", "1b", 0, 0, 0.5], ["I", "6k", 0.3111, 0, 0.2599]], "relaxed_in": "r²SCAN+U+rVV10 (U = 2.5 eV on Fe)", "starting_structure": "a calculated one from the Alexandria database"}, "values": {"magnetic_order": "antiferromagnetic", "kind_of_order_is_decided_in_this_method": true, "net_moment_μB_per_formula_unit": 0.0, "site_moments_μB": {"Fe": [3.84, -3.84], "I": [0.1, -0.1]}, "with_spin_orbit": {"sizes_of_spin_moments_μB": {"Fe": 3.83}}, "without_it_on_the_same_k_points": {"sizes_of_spin_moments_μB": {"Fe": 3.84}}, "list_of_orders": [{"order": "the ground state's order (spins opposed in all of the Fe–Fe pairs at 6.62 Å and none at 6.98 Å)", "energy_meV_per_magnetic_atom": -24}, {"order": "spins opposed in none of the Fe–Fe pairs at 6.62 Å and 2/3 at 6.98 Å", "energy_meV_per_magnetic_atom": -20}, {"order": "spins opposed in all of the Fe–Fe pairs at 6.62 Å and 2/3 at 6.98 Å", "energy_meV_per_magnetic_atom": -10.4}, {"order": "parallel spins", "energy_meV_per_magnetic_atom": 0}]}, "ground_state": {"method": "r²SCAN+U+rVV10", "program": "dft", "energy_above_hull_meV_per_atom": 70}, "notes_on_the_results": {"notes": ["By their coarse meshes of k-points, the list's energies can be several meV off.", "The crystal's relaxation began in space group C2/m with 8 atoms in the primitive cell, and ended within 0.03 Å of the higher symmetry of space group P-31m.", "Spins are opposed in all of the Fe–Fe pairs at 6.61 Å and in none at 6.97 Å. The spins form alternating (001) layers, 6.6 Å apart. With its spins parallel, the net moment is 5.00 μB per formula unit, which counts the spin outside the spheres too.", "This is the lowest state found from five collinear starts. The list's distances and energies, per Fe, are from rougher runs with fewer k-points, on the structure relaxed from parallel spins. With the two compared states relaxed and with the full k-points, this state lies 25 meV per Fe below parallel spins. The list leaves out the state without moments, which lies at +2199.", "The ground state's band edges weren't searched for again with spin–orbit coupling, so its gap with that may be too wide."]}}